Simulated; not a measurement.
{"step": "AlH2Br* → AlH2* + Br*", "face": "W(110)", "about": "Part of a network of reactions for the thermal atomic layer deposition of W on itself. The slab was cut from the crystal at rev-vdW-DF2's lattice (a = 3.172 Å), and is 6.7 Å thick, with its lowest 50% of atoms held. In rev-vdW-DF2's tests of this slab with Cl, CO and an adatom, a finer k-mesh than the energies' moved an energy of adsorption by up to 0.04 eV (2.1%), a wider cell (where the site was the same) by 0.010 eV (0.5%), and more held layers by 0.02 eV (0.8%), where the percentages are of those energies' mean size.", "method": "Plane-wave PAW DFT in our DFT code. rev-vdW-DF2 made the structures and vibrations, from starts that learned potentials proposed, and r²SCAN+rVV10, optB88-vdW and RPBE are single points on those structures. optB88-vdW is close kin to rev-vdW-DF2, so their agreement shows little, and RPBE has no dispersion, so it binds large fragments too weakly. A star marks what is adsorbed. Each fragment is alone in its cell on a clean face, where a film that grows is crowded and rough. Energies are electronic, with no zero-point energy unless they say so. The slab is W64, with its lowest 32 atoms held, in a cell of 1.14 nm² by 22.5 Å, with a dipole correction. Its k-mesh is 3×3 for structures and 3×3 for energies, which are extrapolated from a Gaussian smearing of 0.2 eV. Each energy had a search for lower electronic states. rev-vdW-DF2's also tested for a magnet, and the other methods have spin only where it found one. Wavenumbers are with the slab held still, so by the reduced mass the stretch of a bond to one of its atoms is too low, by up to about half where that atom is much the lighter. Reactants and products are each at their lowest found, and apart, from runs that aren't among those timed here. Free molecules and solids were relaxed in rev-vdW-DF2 too, in cells and meshes of their own, and each method has one cutoff for them and the slab. Atoms count as bonded within 1.22 times the sum of their covalent radii plus 0.1 Å, and hollows of different stacking aren't told apart.", "search": "The learned potential PET-MAD began 18 scans and 40 guesses with the bonds half made, and refined the lowest, which it also tried at 24 other places. Another learned potential climbed from 32 copies of the lowest tops. DFT tried 2 of the lowest paths, and a lower one may exist. Moves between sites and conformers are taken to be faster than the step. One calculator jumped between all these structures, which is the likely cause of any warning on its trajectory's energy.", "known_errors": ["Against 15 barriers of small molecules on Ru, Rh, Ir and NiAl, derived from measurements (three are those of functionals that match molecular beams, one of them RPBE), the mean absolute error was 0.41 eV (46% of the mean size) in rev-vdW-DF2, 0.50 (55%) in r²SCAN+rVV10, 0.35 (39%) in optB88-vdW and 0.16 (18%) in RPBE. On average rev-vdW-DF2 put the 7 from the gas 0.56 eV (77%) too low, the 5 splittings on the surface 0.29 eV (31%) too low and the 3 recombinations 0.28 eV (22%) too high. In rev-vdW-DF2, 29 differences between them of over 0.2 eV (0.87 on average) were 58% off, and 86% had the right sign. So rev-vdW-DF2 missed our pass mark (0.2 eV and 25%, with differences under 50% off and 85% right in sign). RPBE met it. Trends between faces are barely tested. No measured case had a halogen, a precursor or a large ligand, or was on Mo or a silicide.", "In all 26 whole reactions that were checked against tabulated enthalpies (of metal halides, carbonyls and RuO₄), all four methods put the way from the gaseous precursor to the film too far uphill, by a mean 1.6 to 1.9 eV a molecule (47% to 57% of the mean size). Their spread doesn't show this error, and how it's shared among the steps is unknown.", "A random 162 steps were searched again on PET-MAD alone, about three times as hard and from another seed. In rev-vdW-DF2 its top was over 0.1 eV lower (about 14% of a typical barrier) in 24, and that much higher in 11. Only 10 of the lower ones were converged saddles that lead to the products, and those were at most 0.5 eV lower.", "As a test of the program alone, VASP made r²SCAN+rVV10 single points on the same structures for 1099 steps of smaller fragments without spin. Its barriers differed from our DFT code's by a mean 0.004 eV (0.6% of their mean size), and by at most 0.03."], "outcome": "The top is a saddle that was converged on DFT's forces, with a negative curvature along its mode. DFT relaxations from its two sides gave the structures before and after it. Those could stop at 0.05 eV/Å, so either may be a shelf and no true minimum.", "top_above_the_reactants_eV": {"rev-vdW-DF2": 0.4, "r²SCAN+rVV10": 0.5, "optB88-vdW": 0.47, "RPBE": 0.8, "range": "0.40 eV, 74% of their mean size (0.10 eV without RPBE)"}, "top_above_the_free_molecule_eV": {"rev-vdW-DF2": -3.0, "r²SCAN+rVV10": -3.39, "optB88-vdW": -2.82, "RPBE": -2.11, "range": "1.28 eV, 45% of their mean size (0.57 eV without RPBE)", "signs": "agree"}, "reaction_energy_eV": {"rev-vdW-DF2": -0.19, "r²SCAN+rVV10": -0.19, "optB88-vdW": -0.15, "RPBE": 0.12, "range": "0.31 eV, 191% of their mean size (0.04 eV without RPBE)", "signs": "differ, but only by RPBE's"}, "rates": {"about": "By transition-state theory, at kT/h over the highest in free energy of the top and the two sides, with no tunnelling, diffusion or count of equivalent paths. Where two fragments meet, a constant is per site, and is to be multiplied by both coverages. The adsorbate's atoms vibrate harmonically on a rigid slab, with imaginary modes and those under 50 cm⁻¹ raised to that, which understates the entropy of what is loosely bound.", "°C": [200, 300, 400], "forward": {"rev-vdW-DF2_zero_point_change_to_the_top_eV": -0.06, "rev-vdW-DF2_prefactor_over_the_top_at_300_°C_per_s": "4.2e+12", "log10_rate_constant_per_s": {"rev-vdW-DF2": [8.9, 9.6, 10.1], "r²SCAN+rVV10": [7.9, 8.7, 9.4], "optB88-vdW": [8.1, 9.0, 9.5], "RPBE": [4.7, 6.1, 7.1], "range": [4.2, 3.5, 3.0], "range_without_RPBE": [1.0, 0.9, 0.7]}}, "backward": {"rev-vdW-DF2_zero_point_change_to_the_top_eV": -0.05, "rev-vdW-DF2_prefactor_over_the_top_at_300_°C_per_s": "4.5e+12", "log10_rate_constant_per_s": {"rev-vdW-DF2": [6.8, 7.9, 8.6], "r²SCAN+rVV10": [5.8, 7.0, 7.9], "optB88-vdW": [6.5, 7.6, 8.4], "RPBE": [5.9, 7.1, 7.9], "range": [1.0, 0.9, 0.7], "range_without_RPBE": [1.0, 0.9, 0.7]}}, "from_the_gas": {"about": "Of an ideal gas that is trapped at every collision, and then either leaves or takes this step, on 15 sites a nm².", "collisions_per_site_and_s_at_10_Pa": [7700.0, 7000.0, 6500.0], "log10_chance_per_collision": {"rev-vdW-DF2": [0.0, 0.0, 0.0], "r²SCAN+rVV10": [0.0, 0.0, 0.0], "optB88-vdW": [0.0, 0.0, 0.0], "RPBE": [0.0, 0.0, 0.0], "range": [0.0, 0.0, 0.0], "range_without_RPBE": [0.0, 0.0, 0.0]}}}, "in_rev-vdW-DF2": {"apart": {"AlH2Br*": "Al to 3 W; H to 1 W (×2)", "AlH2*": "Al to 4 W; H to 1 W", "Br*": "Br to 3 W"}, "along_the_path": {"before": {"eV_against_the_top_on_the_structures_mesh": -0.18, "parting_Al1–Br2_Å": 2.41, "bonded": "Al to 4 W; Br to 1 W; H to 1 W (×2)"}, "top": {"eV_against_the_top_on_the_structures_mesh": 0.0, "parting_Al1–Br2_Å": 2.99, "bonded": "Al to 4 W; Br to 1 W; H to 1 W (×2)"}, "after": {"eV_against_the_top_on_the_structures_mesh": -0.42, "parting_Al1–Br2_Å": 4.34, "bonded": "Al to 3 W; Br to 3 W; H to 1 W (×2)"}}, "at_the_top": {"bonds_to_the_slab_Å": {"Al1–W(s)": [2.58, 2.59, 3.01, 3.03], "Br2–W(s)": [2.62], "H3–W(s)": [1.84], "H4–W(s)": [1.84]}, "own_bonds_Å": {"Al1–Br2": 2.99, "Al1–H3": 1.86, "Al1–H4": 1.85}, "bader_charge_e": -0.42, "bader_charges_e": {"Al1": 1.23, "Br2": -0.54, "H3": -0.56, "H4": -0.56}, "work_function_eV": {"clean": 5.02, "with_it": 4.74}, "d_band_centre_of_the_bonded_atoms_when_clean_eV": 0.0, "largest_move_of_a_slab_atom_Å": 0.08, "wavenumbers_cm-1": "100i 39 74 150 154 252 309 332 778 803 1452 1475", "structure_Å": "Al1 0.00 0.00 2.04; Br2 2.42 -1.70 2.49; H3 -0.58 -1.75 1.79; H4 1.45 1.14 1.80; W(s) -0.99 -1.31 0.05; W(s) -1.87 1.32 0.05; W(s) 1.79 -1.26 -0.02; W(s) 0.91 1.37 0.05"}}, "notes": ["No barrier was sought between the gas and its adsorbed state."], "run_times": ["a search for a fragment's poses with the learned potential PET-MAD (68 atoms): 198 s on 16 vCPUs (Intel Xeon).", "a search for a step's saddles with the learned potential PET-MAD (68 atoms): 707 s on 16 vCPUs (Intel Xeon).", "rev-vdW-DF2 search for a saddle and its ends in our DFT code, with the learned potential PET-MAD choosing the steps, 3 runs (68 atoms): 365 to 6,523 s each on 16 vCPUs (AMD EPYC, Intel Xeon).", "rev-vdW-DF2 relaxation of a slab in our DFT code (64 atoms): 78 s on 16 vCPUs (Intel Xeon).", "rev-vdW-DF2 single point on a slab in our DFT code, with a search for lower electronic states, 3 runs (64 to 68 atoms): 35 to 916 s each on 16 vCPUs (AMD EPYC, Intel Xeon).", "r²SCAN+rVV10 single point on a slab in our DFT code, with a search for lower electronic states, 2 runs (64 to 68 atoms): 196 to 261 s each on 16 vCPUs (Intel Xeon).", "optB88-vdW single point on a slab in our DFT code, with a search for lower electronic states, 2 runs (64 to 68 atoms): 40 to 75 s each on 16 vCPUs (AMD EPYC).", "RPBE single point on a slab in our DFT code, with a search for lower electronic states, 2 runs (64 to 68 atoms): 36 to 80 s each on 16 vCPUs (AMD EPYC, Intel Xeon).", "searches for saddles and their ends with a learned potential, and not DFT (68 atoms): 19 s on one shared H100.", "rev-vdW-DF2 force constants of an adsorbate by finite differences in our DFT code (68 atoms): 1,299 s on 16 vCPUs (Intel Xeon)."]}